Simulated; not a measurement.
{"formula": "C12H14N4NiO6", "space_group": "P-1", "property": "Bader charges", "method": {"name": "r²SCAN+rVV10, with Bader's analysis of the density", "program": "our DFT code", "known_error": "In our tests on over 100 crystals, our DFT code's and VASP's mean charges of an element differed by 0.01 e in the median, and by about 0.3 e at most, in perchlorates, where our DFT code's match a calculation with all the electrons."}, "notes": ["Sites are numbered by element in the order of the structure's list, and are given only where an element's atoms differ by 0.05 e or more.", "A Bader charge is not an oxidation state: in a salt it's usually smaller, and in an alloy it also counts how the atoms share the space.", "Our own script averages the atoms' charges, and gives any maximum of the density on a bond between two like atoms of a non-metal or metalloid to those atoms.", "The remaining notes are on the crystal's structure and ground state.", "Without a U, the gap in r²SCAN+rVV10 of a compound with moments on an open d shell can be several times too narrow.", "r²SCAN+rVV10 can choose the wrong magnetic order, or give one to a crystal that really has none."], "caution": "The crystal's structure or ground state is in some doubt; see the notes after the results.", "structure": {"cell": {"a": 5.043, "b": 6.29, "c": 11.991, "alpha": 105.03, "beta": 90.41, "gamma": 112.72}, "sites": [["Ni", "1a", 0, 0, 0], ["C", "2i", 0.0083, 0.1121, 0.786], ["C", "2i", 0.0504, 0.1119, 0.6718], ["C", "2i", 0.1485, 0.7532, 0.1408], ["C", "2i", 0.2203, 0.8446, 0.771], ["C", "2i", 0.2596, 0.8441, 0.6556], ["C", "2i", 0.393, 0.6897, 0.5836], ["O", "2i", 0.1744, 0.776, 0.0384], ["O", "2i", 0.2473, 0.6366, 0.1849], ["O", "2i", 0.3859, 0.2869, 0.0709], ["N", "2i", 0.0968, 0.9781, 0.835], ["N", "2i", 0.1748, 0.9791, 0.6066], ["H", "2i", 0.0252, 0.7827, 0.3685], ["H", "2i", 0.2936, 0.7394, 0.8121], ["H", "2i", 0.2248, 0.5255, 0.5269], ["H", "2i", 0.3634, 0.44, 0.104], ["H", "2i", 0.5335, 0.784, 0.5277], ["H", "2i", 0.4854, 0.365, 0.3621], ["H", "2i", 0.5528, 0.3036, 0.027]], "relaxed_in": "r²SCAN+rVV10", "starting_structure": "a measured one from the Crystallography Open Database"}, "values": {"mean_charges_e": {"Ni": 1.34, "C": 0.66, "O": -1.25, "N": -1.28, "H": 0.24}, "charges_of_unlike_sites_e": {"C1": 0.51, "C2": 0.6, "C3": 1.76, "C4": 0.56, "C5": 0.58, "C6": -0.03, "H1": 0.11, "H2": 0.14, "H3": 0.04, "H4": 0.65, "H5": 0.08, "H6": 0.04, "H7": 0.64}, "mean_basin_volumes_Å3": {"Ni": 8.9, "C": 8.3, "O": 16.0, "N": 14.1, "H": 5.0}}, "ground_state": {"method": "r²SCAN+rVV10", "program": "our DFT code", "energy_above_hull_meV_per_atom": 168, "magnetic_order": "ferromagnetic", "kind_of_order_is_decided_in_this_method": false}, "notes_on_the_results": {"notes": ["The remaining notes are on the crystal's structure and ground state.", "Its volume ends 8% smaller than in the measured structure from which it began. The calculation leaves out thermal and zero-point expansion.", "The magnetic order is undecided, since the lowest states are too close to rank with confidence."]}, "run_times": {"this_property": ["Our DFT code, r²SCAN+rVV10 single point with Bader charges (37 atoms, 144 k-points, spin-polarised): 83 s on 16 vCPUs (Intel Xeon)."]}}